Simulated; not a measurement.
{"material": "amorphous Sc₂O₃", "defect": "electrons trapped by the film itself, singly and as a closed-shell pair", "method": "These results are calculated by density functional theory, in the hybrid HSE06 unless a key names another functional. The film is modelled by 6 periodic cells, with no surface, which were chosen from 11 for a low energy and a wide gap. First the learned potential PET-MAD-S 1.6 quenched them from the melt at about 300 K/ps, with springs to keep hot anions from pairing. r²SCAN then aged each by keeping whichever of over 100 local disturbances lowered it, and r²SCAN+rVV10 relaxed it to zero stress. Plain r²SCAN then relaxed its atoms once more. Each site is one cell, with the deepest trap that was found in it at each charge. A pair can lie elsewhere than a single carrier, or switch several bonds, so U needn't be one trap's. Our plane-wave PAW DFT code relaxed each charge at fixed volume and spin, first in r²SCAN (500 eV) from distorted starts and from the neighbouring charges' structures, and then in HSE06 (450 eV) from the best of those, at Γ. Spin–orbit coupling and zero-point motion are left out. Charged cells have Kumagai and Oba's correction, and vertical levels that of Gake et al., both in our own code, with the film's dielectric constants from perturbation theory in r²SCAN, at Γ in one to three of its cells.", "known_error": "In our tests, mostly on vacancies, H and main-group guests in oxides and nitrides, a site's thermodynamic level in HSE06 moved by 0.05 eV in VASP at the same structures (root mean square), by 0.2 in a cell four times as large, and by 0.2 with 60% more starts, which moved a mean of six sites by 0.1. Most hardly moved, and a few by 1 eV or more. Those starts moved HSE06's vertical levels by 0.4 eV, and formation energies in both HSE06 and r²SCAN by 0.2, apart from two sites in Si₃N₄. Where we compared them, HSE06's gaps of such cells lay from about 1.5 eV under measured ones (SiO₂ and AlN) to about 1 over (Nb₂O₅), so whether a level near an edge is in a real film's gap isn't settled.", "check_against_measurements": "In HSE06, eleven vertical levels in amorphous oxides were 0.9 eV from measured absorption, photoemission and detrapping energies (root mean square), which misses our bar of 0.6, though an absorption also has the attraction that these leave out. The error in a change was 1.2 eV, against 2.1 for predicting none. HSE06's thermodynamic levels in two silicate glasses failed against redox potentials in melts: under 80% of pairs were in order, and changes were worse than predicting none. A melt compensates each charge and these cells don't, and the errors follow the defect's charge, by about 1 eV for each unit.", "definitions": "A level is the Fermi level at which two relaxed charges are equal in energy, whatever barrier lies between them. A vertical level keeps the atoms of its first charge, and has no attraction between electron and hole. Each method's edges are its own highest filled and lowest empty levels of the same cell with nothing added. They can be tail states, and they and the film's own traps can lie on the miscoordinated atoms that a fast quench leaves. U is the level at which a charge gains an electron less that at which it loses one. A carrier counts as spread if under about half of it lies in a sphere of 15 atoms' volume. So small a cell can't hold a shallow, hydrogen-like state. A state with no unpaired electron is spin-restricted. Each method has its own state of each charge, which is the lowest that it found, except that one with a spread carrier has to be 0.7 eV lower to count. Charges that weren't tried can be lower, as the film itself can trap further carriers. A bond is any contact within 0.45 Å of the covalent radii's sum that no third atom bridges at over 80°. An atom's spin or share is that in its Voronoi cell.", "charges_tried": ["0", "−1", "−2"], "site": "1 of 6", "the_host_cells_atoms_by_number_of_bonds_in_r2scan": {"O": {"3": 4, "4": 51, "5": 8}, "Sc": {"5": 5, "6": 28, "7": 9}}, "structure_before_relaxing_made_from_the_r2scan_host": {"lattice_angstrom": [[10.587, -0.174, -0.213], [-0.176, 10.63, -0.289], [-0.214, -0.291, 10.99]], "positions_angstrom": {"O1": [7.48, 3.01, 3.2], "O2": [3.32, 0.96, 7.5], "O3": [-0.55, 3.0, 2.89], "O4": [5.88, 6.0, 7.72], "O5": [9.11, 4.94, 4.16], "O6": [10.63, 7.21, -0.68], "O7": [1.96, 3.74, 3.18], "O8": [6.01, 0.62, 4.4], "O9": [0.87, 6.06, 4.44], "O10": [5.99, 0.37, 7.21], "O11": [0.23, 1.88, 7.98], "O12": [7.01, 1.21, 1.12], "O13": [8.42, 7.66, 8.18], "O14": [2.43, 4.16, 0.59], "O15": [3.97, 6.04, 3.98], "O16": [9.09, 2.67, 5.72], "O17": [1.48, 0.94, 2.59], "O18": [4.4, 0.67, 1.98], "O19": [3.49, 9.2, 10.51], "O20": [4.55, 3.31, 3.71], "O21": [0.5, -0.66, 5.64], "O22": [2.6, 6.56, 9.96], "O23": [5.33, 4.01, 9.64], "O24": [2.89, 8.97, 2.22], "O25": [9.31, 7.38, 5.75], "O26": [5.19, 6.77, 10.14], "O27": [-0.22, 4.79, 1.1], "O28": [3.44, 3.02, 5.84], "O29": [7.9, 5.2, 9.62], "O30": [2.44, 8.06, 5.37], "O31": [6.29, 8.31, 6.71], "O32": [7.9, 6.44, 2.11], "O33": [9.21, 9.9, 1.28], "O34": [9.3, -0.58, 9.27], "O35": [10.46, 4.31, 9.16], "O36": [2.51, 6.45, 1.64], "O37": [7.63, 8.29, 3.86], "O38": [5.74, 8.94, 1.67], "O39": [5.2, 6.13, 1.6], "O40": [1.0, 9.9, 7.99], "O41": [2.87, 3.74, 8.76], "O42": [10.04, 1.95, 0.08], "O43": [3.47, 8.77, 7.67], "O44": [2.17, 1.66, -0.06], "O45": [3.41, 0.31, 4.92], "O46": [8.41, 10.31, 6.4], "O47": [7.67, 4.02, 0.64], "O48": [0.85, 4.42, 6.59], "O49": [7.68, 2.36, 9.05], "O50": [4.76, 1.13, 10.14], "O51": [6.19, 9.74, 9.3], "O52": [3.43, 5.86, 6.79], "O53": [4.94, 3.3, 1.1], "O54": [5.1, 8.5, 4.46], "O55": [0.17, 8.19, 3.0], "O56": [0.59, 7.31, 7.88], "O57": [0.76, 9.56, 10.6], "O58": [7.57, 7.7, 10.86], "O59": [9.23, 0.4, 3.84], "O60": [1.06, 2.11, 5.28], "O61": [6.05, 3.31, 6.33], "O62": [6.46, 5.66, 4.92], "O63": [8.41, 4.9, 7.05], "Sc64": [0.43, 0.69, 9.72], "Sc65": [6.79, 9.69, 5.19], "Sc66": [2.12, 2.69, 7.25], "Sc67": [1.84, 8.38, 9.21], "Sc68": [9.62, 8.96, -0.51], "Sc69": [0.35, 4.0, 4.53], "Sc70": [4.34, 7.64, 6.19], "Sc71": [6.87, 6.0, 0.25], "Sc72": [2.42, 10.6, 0.84], "Sc73": [9.07, 3.46, 10.37], "Sc74": [7.63, 3.8, 5.05], "Sc75": [2.07, 7.37, 3.38], "Sc76": [7.68, 0.33, 8.44], "Sc77": [1.48, 6.38, 6.34], "Sc78": [4.59, -0.18, 8.61], "Sc79": [3.7, 4.7, 2.22], "Sc80": [9.48, 6.92, 3.88], "Sc81": [7.75, 8.57, 1.82], "Sc82": [3.38, 2.72, 10.42], "Sc83": [9.91, 3.48, 7.35], "Sc84": [4.92, 1.54, 5.99], "Sc85": [3.99, 7.6, 0.64], "Sc86": [2.63, 2.05, 4.07], "Sc87": [4.37, 9.93, 3.23], "Sc88": [5.88, 6.88, 3.39], "Sc89": [9.96, 0.89, 5.66], "Sc90": [6.76, 4.19, 8.17], "Sc91": [5.75, 2.14, 2.66], "Sc92": [8.86, 1.32, 2.06], "Sc93": [9.84, 8.84, 7.05], "Sc94": [1.0, 2.92, 1.47], "Sc95": [9.56, 6.1, 8.72], "Sc96": [1.3, 5.83, 0.1], "Sc97": [4.56, 4.62, 5.35], "Sc98": [8.75, 4.43, 2.25], "Sc99": [5.46, 10.43, 0.2], "Sc100": [2.15, 9.95, 6.21], "Sc101": [6.19, 2.47, 10.73], "Sc102": [4.03, 5.48, 8.83], "Sc103": [7.51, 6.69, 6.39], "Sc104": [6.52, 7.75, 8.96], "Sc105": [0.09, 10.14, 3.21]}}, "gap_in_hse06_ev": 5.59, "gap_in_r2scan_ev": 4.3, "levels": [{"charges": "0/−1", "above_valence_edge_in_hse06_ev": 5.02, "below_conduction_edge_in_hse06_ev": 0.57, "above_valence_edge_in_r2scan_ev": 4.12}, {"charges": "−1/−2", "above_valence_edge_in_hse06_ev": 5.42, "below_conduction_edge_in_hse06_ev": 0.17, "above_valence_edge_in_r2scan_ev": 4.45}, {"charges": "0/−2", "above_valence_edge_in_hse06_ev": 5.22, "below_conduction_edge_in_hse06_ev": 0.37, "above_valence_edge_in_r2scan_ev": 4.28}], "vertical_levels": [{"from_charge": "−1", "to_charge": "0", "above_valence_edge_in_hse06_ev": 3.72, "below_conduction_edge_in_hse06_ev": 1.87}, {"from_charge": "−2", "to_charge": "−1", "above_valence_edge_in_hse06_ev": 4.49, "below_conduction_edge_in_hse06_ev": 1.1}], "u_by_charge_in_hse06_ev": {"−1": 0.4}, "states_in_hse06": [{"charge": "0", "unpaired_electrons": 0, "lowest_of_the_charges_tried_at_fermi_levels": "below 5.02 eV", "unpaired_electrons_tried_in_either_method": [0], "starts": {"HSE06": 1, "r²SCAN": 2}, "largest_force_ev_per_angstrom": 0.024}, {"charge": "−1", "unpaired_electrons": 1, "carriers": "bound", "lowest_of_the_charges_tried_at_fermi_levels": "above 5.02 eV and below 5.42 eV", "correction_included_in_hse06_ev": 0.07, "atoms_with_most_spin": [{"atom": "Sc81", "spin": 0.38, "bonds": "O at 2.04, O at 2.07, O at 2.08, O at 2.23, O at 2.31 Å"}, {"atom": "Sc99", "spin": 0.32, "bonds": "O at 2.11, O at 2.13, O at 2.20, O at 2.20, O at 2.20, O at 2.32 Å"}], "other_minima": [{"uncorrected_energy_over_this_in_hse06_ev": 0.07, "unpaired_electrons": 1}, {"uncorrected_energy_over_this_in_hse06_ev": 0.2, "unpaired_electrons": 1}], "unpaired_electrons_tried_in_either_method": [1], "starts": {"HSE06": 6, "r²SCAN": 9}, "largest_force_ev_per_angstrom": 0.019, "relaxed_positions_of_atoms_that_moved_over_0.15_angstrom": {"O1": [7.32, 3.21, 3.28], "O17": [1.48, 1.09, 2.53], "O24": [2.45, 9.26, 2.52], "O25": [9.17, 7.45, 5.72], "O33": [9.34, 9.84, 1.17], "O38": [5.48, 8.7, 1.76], "O59": [9.37, 0.34, 3.69], "Sc80": [9.27, 6.98, 3.84], "Sc89": [9.93, 0.87, 5.49], "Sc92": [9.0, 1.19, 1.87], "Sc99": [5.54, 10.35, 0.31], "Sc105": [0.28, 10.05, 3.13]}}, {"charge": "−2", "unpaired_electrons": 0, "carriers": "bound", "lowest_of_the_charges_tried_at_fermi_levels": "above 5.42 eV", "correction_included_in_hse06_ev": 0.3, "trapped_pairs": [{"what": "a pair of electrons", "mainly_on": [{"atom": "Sc88", "share": 0.19, "bonds": "O at 2.08, O at 2.11, O at 2.16, O at 2.23, O at 2.38, O at 2.50, O at 2.75 Å"}, {"atom": "Sc87", "share": 0.17, "bonds": "O at 2.05, O at 2.08, O at 2.11, O at 2.12, O at 2.36, O at 2.40 Å"}, {"atom": "Sc85", "share": 0.15, "bonds": "O at 2.09, O at 2.10, O at 2.12, O at 2.16, O at 2.29, O at 2.42 Å"}, {"atom": "Sc75", "share": 0.14, "bonds": "O at 2.00, O at 2.13, O at 2.14, O at 2.22, O at 2.34, O at 2.36 Å"}]}], "unpaired_electrons_tried_in_either_method": [0], "starts": {"HSE06": 1, "r²SCAN": 13}, "largest_force_ev_per_angstrom": 0.018, "relaxed_positions_of_atoms_that_moved_over_0.15_angstrom": {"O1": [7.33, 3.17, 3.26], "O6": [10.73, 7.23, -0.81], "O16": [8.93, 2.56, 5.81], "O17": [1.43, 1.15, 2.51], "O19": [3.46, 9.12, 10.68], "O24": [2.26, 9.37, 2.52], "O33": [9.27, 9.87, 1.14], "O54": [5.08, 8.6, 4.65], "O55": [-0.05, 8.13, 2.96], "O59": [9.34, 0.34, 3.69], "Sc87": [4.2, 9.79, 3.23], "Sc88": [5.63, 7.04, 3.33], "Sc89": [9.92, 0.86, 5.48], "Sc92": [9.01, 1.21, 1.89], "Sc105": [0.29, 10.03, 3.13]}}]}